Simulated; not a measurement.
{"step": "Ti(HI)(NH)I3* → Ti(NH)I3* + HI*", "face": "TiN(100)", "about": "Part of a network of reactions for the thermal atomic layer deposition of TiN on itself. The slab was cut from the crystal at rev-vdW-DF2's lattice (a = 4.230 Å), and is 6.4 Å thick, with its lowest 50% of atoms held and N and Ti outermost. In rev-vdW-DF2 it had the lowest surface energy of 6 endings with the film's own formula, of 6 low-index faces that aren't polar, each in its smallest cell. In rev-vdW-DF2's tests of this slab with Cl, CO and an adatom, a finer k-mesh than the energies' moved an energy of adsorption by up to 0.03 eV (1.4%), a wider cell (where the site was the same) by 0.010 eV (0.5%), and more held layers by 0.12 eV (6.2%), where the percentages are of those energies' mean size. Its low work function can bring the program's warning of density in the vacuum, but 7.5 Å more vacuum moved the energies of NH₃, NH₂ and Br by under 0.001 eV (0.1% of their binding). Vibrations are taken on a rigid slab, so by the reduced mass the stretch of a bond to one of its N, other than H's, can be a quarter or more too low.", "method": "Plane-wave PAW DFT in our DFT code. rev-vdW-DF2 made the structures and vibrations, from starts that learned potentials proposed, and r²SCAN+rVV10, optB88-vdW and RPBE are single points on those structures. optB88-vdW is close kin to rev-vdW-DF2, so their agreement shows little, and RPBE has no dispersion, so it binds large fragments too weakly. A star marks what is adsorbed. Each fragment is alone in its cell on a clean face, where a film that grows is crowded and rough. Energies are electronic, with no zero-point energy unless they say so. The slab is Ti48N48, with its lowest 48 atoms held, in a cell of 1.07 nm² by 25 Å, with a dipole correction. Its k-mesh is 2×2 shifted for structures and 3×3 for energies, which are extrapolated from a Gaussian smearing of 0.2 eV. Each energy had a search for lower electronic states. rev-vdW-DF2's also tested for a magnet, and the other methods have spin only where it found one. Wavenumbers are with the slab held still, so by the reduced mass the stretch of a bond to one of its atoms is too low, by up to about half where that atom is much the lighter. Reactants and products are each at their lowest found, and apart, from runs that aren't among those timed here. Atoms count as bonded within 1.22 times the sum of their covalent radii plus 0.1 Å, and hollows of different stacking aren't told apart.", "search": "The learned potential PET-MAD began 18 scans and 40 guesses with the bonds half made, and refined the lowest, which it also tried at 24 other places. Another learned potential climbed from 32 copies of the lowest tops. A second search began from a low pose of Ti(HI)(NH)I3* that DFT had relaxed. DFT tried 3 of the lowest paths, and a lower one may exist. Moves between sites and conformers are taken to be faster than the step. One calculator jumped between all these structures, which is the likely cause of any warning on its trajectory's energy.", "known_errors": ["Against 15 barriers of small molecules on Ru, Rh, Ir and NiAl, derived from measurements (three are those of functionals that match molecular beams, one of them RPBE), the mean absolute error was 0.41 eV (46% of the mean size) in rev-vdW-DF2, 0.50 (55%) in r²SCAN+rVV10, 0.35 (39%) in optB88-vdW and 0.16 (18%) in RPBE. On average rev-vdW-DF2 put the 7 from the gas 0.56 eV (77%) too low, the 5 splittings on the surface 0.29 eV (31%) too low and the 3 recombinations 0.28 eV (22%) too high. In rev-vdW-DF2, 29 differences between them of over 0.2 eV (0.87 on average) were 58% off, and 86% had the right sign. So rev-vdW-DF2 missed our pass mark (0.2 eV and 25%, with differences under 50% off and 85% right in sign). RPBE met it. Trends between faces are barely tested. No measured case had a halogen, a precursor or a large ligand, or was on Mo or a silicide.", "In all 26 whole reactions that were checked against tabulated enthalpies (of metal halides, carbonyls and RuO₄), all four methods put the way from the gaseous precursor to the film too far uphill, by a mean 1.6 to 1.9 eV a molecule (47% to 57% of the mean size). Their spread doesn't show this error, and how it's shared among the steps is unknown.", "A random 162 steps were searched again on PET-MAD alone, about three times as hard and from another seed. In rev-vdW-DF2 its top was over 0.1 eV lower (about 14% of a typical barrier) in 24, and that much higher in 11. Only 10 of the lower ones were converged saddles that lead to the products, and those were at most 0.5 eV lower.", "As a test of the program alone, VASP made r²SCAN+rVV10 single points on the same structures for 1099 steps of smaller fragments without spin. Its barriers differed from our DFT code's by a mean 0.004 eV (0.6% of their mean size), and by at most 0.03."], "outcome": "The top is a saddle that was converged on DFT's forces, with a negative curvature along its mode. DFT relaxations from its two sides gave the structures before and after it. Those could stop at 0.05 eV/Å, so either may be a shelf and no true minimum.", "top_above_the_reactants_eV": {"rev-vdW-DF2": 0.06, "r²SCAN+rVV10": 0.08, "optB88-vdW": 0.07, "RPBE": -0.03, "range": "0.11 eV, of values near zero (0.02 eV without RPBE)"}, "reaction_energy_eV": {"rev-vdW-DF2": -0.13, "r²SCAN+rVV10": -0.13, "optB88-vdW": -0.14, "RPBE": -0.05, "range": "0.09 eV, 80% of their mean size (0.01 eV without RPBE)", "signs": "agree"}, "rates": {"about": "By transition-state theory, at kT/h over the highest in free energy of the top and the two sides, with no tunnelling, diffusion or count of equivalent paths. Where two fragments meet, a constant is per site, and is to be multiplied by both coverages. The adsorbate's atoms vibrate harmonically on a rigid slab, with imaginary modes and those under 50 cm⁻¹ raised to that, which understates the entropy of what is loosely bound.", "°C": [200, 300, 400], "forward": {"rev-vdW-DF2_zero_point_change_to_the_top_eV": -0.02, "rev-vdW-DF2_prefactor_over_the_top_at_300_°C_per_s": "7.6e+12", "log10_rate_constant_per_s": {"rev-vdW-DF2": [12.5, 12.6, 12.6], "r²SCAN+rVV10": [12.3, 12.4, 12.5], "optB88-vdW": [12.4, 12.5, 12.6], "RPBE": [13.0, 13.1, 13.1], "range": [0.7, 0.7, 0.6], "range_without_RPBE": [0.2, 0.2, 0.1]}}, "backward": {"rev-vdW-DF2_zero_point_change_to_the_top_eV": -0.02, "rev-vdW-DF2_prefactor_over_the_top_at_300_°C_per_s": "7.6e+12", "log10_rate_constant_per_s": {"rev-vdW-DF2": [11.0, 11.4, 11.6], "r²SCAN+rVV10": [10.8, 11.2, 11.5], "optB88-vdW": [10.9, 11.3, 11.5], "RPBE": [12.4, 12.6, 12.8], "range": [1.6, 1.4, 1.3], "range_without_RPBE": [0.2, 0.2, 0.1]}}}, "in_rev-vdW-DF2": {"apart": {"Ti(HI)(NH)I3*": "Ti to 1 N and 4 Ti; I to 1 Ti (×3); N to 1 Ti", "Ti(NH)I3*": "Ti to 1 N and 4 Ti; I to 1 Ti (×3); N to 1 Ti", "HI*": "I to 1 Ti"}, "along_the_path": {"before": {"eV_against_the_top_on_the_structures_mesh": -0.06, "parting_Ti1–I2_Å": 3.28, "bonded": "Ti to 1 N and 4 Ti; I to 1 Ti (×3); N to 1 Ti"}, "top": {"eV_against_the_top_on_the_structures_mesh": 0.0, "parting_Ti1–I2_Å": 3.9, "bonded": "Ti to 1 N and 4 Ti; I to 1 Ti (×3); N to 1 Ti"}, "after": {"eV_against_the_top_on_the_structures_mesh": -0.5, "parting_Ti1–I2_Å": 4.87, "bonded": "Ti to 1 N and 4 Ti; I to 1 Ti (×4); N to 1 Ti"}}, "at_the_top": {"bonds_to_the_slab_Å": {"Ti1–N(s)": [1.99], "Ti1–Ti(s)": [2.84, 3.1, 3.11, 3.2], "I4–Ti(s)": [2.89], "I5–Ti(s)": [2.89], "I6–Ti(s)": [2.91], "N7–Ti(s)": [2.0]}, "own_bonds_Å": {"I2–H3": 1.64, "Ti1–I4": 2.89, "Ti1–I5": 2.79, "Ti1–I6": 2.82, "Ti1–N7": 1.83, "N7–H8": 1.02}, "bader_charge_e": -0.92, "bader_charges_e": {"Ti1": 1.65, "I2": 0.03, "H3": -0.04, "I4": -0.58, "I5": -0.54, "I6": -0.54, "N7": -1.26, "H8": 0.37}, "work_function_eV": {"clean": 3.17, "with_it": 4.39}, "d_band_centre_of_the_bonded_atoms_when_clean_eV": 0.79, "largest_move_of_a_slab_atom_Å": 0.25, "wavenumbers_cm-1": "80i 11 26 29 32 43 59 76 78 90 93 97 108 151 185 210 230 302 433 485 601 697 2121 3405", "structure_Å": "Ti1 0.00 0.00 2.13; I2 0.12 -0.92 5.91; H3 -1.36 -1.05 5.23; I4 -0.55 2.74 2.85; I5 2.64 0.60 2.81; I6 -2.69 -0.46 2.82; N7 0.35 -1.80 2.09; H8 0.52 -2.53 2.79; Ti(s) -2.21 -0.24 -0.04; Ti(s) 0.38 -1.94 0.09; Ti(s) -0.47 2.34 -0.01; Ti(s) 2.12 0.63 -0.04; N(s) -0.04 0.19 0.15"}}, "notes": ["In RPBE the top lies below the reactants or the products, so the barrier is only the rise to the higher of those."], "notes_on_the_results": {"doubts": ["The minimum just after the top lies 0.31 eV below the products apart, so the way back from there is that much higher."]}, "run_times": ["a search for a fragment's poses with the learned potential PET-MAD (104 atoms): 819 s on 16 vCPUs (AMD EPYC).", "a search for a step's saddles with the learned potential PET-MAD, 2 runs (104 atoms): 533 to 537 s each on 16 vCPUs (Intel Xeon).", "rev-vdW-DF2 search for a saddle and its ends in our DFT code, with the learned potential PET-MAD choosing the steps, 2 runs (104 atoms): 2,544 to 4,719 s each on 16 vCPUs (AMD EPYC, Intel Xeon).", "rev-vdW-DF2 relaxation of a slab in our DFT code (96 atoms): 72 s on 16 vCPUs (Intel Xeon).", "rev-vdW-DF2 single point on a slab in our DFT code, with a search for lower electronic states, 3 runs (96 to 104 atoms): 53 to 375 s each on 16 vCPUs (AMD EPYC, Intel Xeon).", "r²SCAN+rVV10 single point on a slab in our DFT code, with a search for lower electronic states, 2 runs (96 to 104 atoms): 141 to 235 s each on 16 vCPUs (AMD EPYC, Intel Xeon).", "optB88-vdW single point on a slab in our DFT code, with a search for lower electronic states, 2 runs (96 to 104 atoms): 53 to 72 s each on 16 vCPUs (AMD EPYC).", "RPBE single point on a slab in our DFT code, with a search for lower electronic states, 2 runs (96 to 104 atoms): 48 to 125 s each on 16 vCPUs (AMD EPYC, Intel Xeon).", "searches for saddles and their ends with a learned potential, and not DFT (104 atoms): 16 s on one shared H100.", "rev-vdW-DF2 force constants of an adsorbate by finite differences in our DFT code, 2 runs (104 atoms): 293 to 646 s each on 16 vCPUs (AMD EPYC, Intel Xeon)."]}